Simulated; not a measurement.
{"step": "MoONCl2* → MoONCl* + Cl*", "face": "β-Mo₂N(001)", "about": "Part of a network of reactions for the thermal atomic layer deposition of Mo2N on itself. The slab was cut from the crystal at rev-vdW-DF2's lattice (a = 4.244, c = 7.987 Å), and is 10.3 Å thick, with its lowest 67% of atoms held and Mo and N outermost. In rev-vdW-DF2 it had the lowest surface energy of 12 endings with the film's own formula, of 8 low-index faces that aren't polar, each in its smallest cell. In rev-vdW-DF2's tests of this slab with Cl, CO and an adatom, a finer k-mesh than the energies' moved an energy of adsorption by up to 0.03 eV (1.3%), a wider cell (where the site was the same) by 0.01 eV (0.4%), and more held layers by 0.01 eV (0.6%), where the percentages are of those energies' mean size. In rev-vdW-DF2 3.5% of the bulk crystal's phonon modes are imaginary, down to 125i cm⁻¹, so it may distort, though this slab didn't. By that functional's static energies this ending would take up more N wherever the film is stable, so a lone fragment here binds to a face that would probably be partly covered. Vibrations are taken on a rigid slab, so by the reduced mass the stretch of a bond to one of its N, other than H's, can be a quarter or more too low. The film is taken to be this form of the crystal, though it may grow in another, or be amorphous.", "method": "Plane-wave PAW DFT in our DFT code. rev-vdW-DF2 made the structures and vibrations, from starts that learned potentials proposed, and r²SCAN+rVV10, optB88-vdW and RPBE are single points on those structures. optB88-vdW is close kin to rev-vdW-DF2, so their agreement shows little, and RPBE has no dispersion, so it binds large fragments too weakly. A star marks what is adsorbed. Each fragment is alone in its cell on a clean face, where a film that grows is crowded and rough. Energies are electronic, with no zero-point energy unless they say so. The slab is Mo72N36, with its lowest 72 atoms held, in a cell of 1.08 nm² by 25 Å, with a dipole correction. Its k-mesh is 2×2 shifted for structures and 3×3 shifted for energies, which are extrapolated from a Gaussian smearing of 0.2 eV. Each energy had a search for lower electronic states. rev-vdW-DF2's also tested for a magnet, and the other methods have spin only where it found one. Wavenumbers are with the slab held still, so by the reduced mass the stretch of a bond to one of its atoms is too low, by up to about half where that atom is much the lighter. Reactants and products are each at their lowest found, and apart, from runs that aren't among those timed here. Atoms count as bonded within 1.22 times the sum of their covalent radii plus 0.1 Å, and hollows of different stacking aren't told apart.", "search": "The learned potential PET-MAD began 18 scans and 40 guesses with the bonds half made, and refined the lowest, which it also tried at 24 other places. Another learned potential climbed from 32 copies of the lowest tops. DFT tried 2 of the lowest paths, and a lower one may exist. Moves between sites and conformers are taken to be faster than the step. One calculator jumped between all these structures, which is the likely cause of any warning on its trajectory's energy.", "known_errors": ["Against 15 barriers of small molecules on Ru, Rh, Ir and NiAl, derived from measurements (three are those of functionals that match molecular beams, one of them RPBE), the mean absolute error was 0.41 eV (46% of the mean size) in rev-vdW-DF2, 0.50 (55%) in r²SCAN+rVV10, 0.35 (39%) in optB88-vdW and 0.16 (18%) in RPBE. On average rev-vdW-DF2 put the 7 from the gas 0.56 eV (77%) too low, the 5 splittings on the surface 0.29 eV (31%) too low and the 3 recombinations 0.28 eV (22%) too high. In rev-vdW-DF2, 29 differences between them of over 0.2 eV (0.87 on average) were 58% off, and 86% had the right sign. So rev-vdW-DF2 missed our pass mark (0.2 eV and 25%, with differences under 50% off and 85% right in sign). RPBE met it. Trends between faces are barely tested. No measured case had a halogen, a precursor or a large ligand, or was on Mo or a silicide.", "In all 26 whole reactions that were checked against tabulated enthalpies (of metal halides, carbonyls and RuO₄), all four methods put the way from the gaseous precursor to the film too far uphill, by a mean 1.6 to 1.9 eV a molecule (47% to 57% of the mean size). Their spread doesn't show this error, and how it's shared among the steps is unknown.", "A random 162 steps were searched again on PET-MAD alone, about three times as hard and from another seed. In rev-vdW-DF2 its top was over 0.1 eV lower (about 14% of a typical barrier) in 24, and that much higher in 11. Only 10 of the lower ones were converged saddles that lead to the products, and those were at most 0.5 eV lower.", "As a test of the program alone, VASP made r²SCAN+rVV10 single points on the same structures for 1099 steps of smaller fragments without spin. Its barriers differed from our DFT code's by a mean 0.004 eV (0.6% of their mean size), and by at most 0.03."], "outcome": "The top is a saddle that was converged on DFT's forces, with a negative curvature along its mode. DFT relaxations from its two sides gave the structures before and after it. Those could stop at 0.05 eV/Å, so either may be a shelf and no true minimum.", "top_above_the_reactants_eV": {"rev-vdW-DF2": 0.15, "r²SCAN+rVV10": 0.14, "optB88-vdW": 0.13, "RPBE": 0.13, "range": "0.02 eV, 15% of their mean size (0.02 eV without RPBE)"}, "reaction_energy_eV": {"rev-vdW-DF2": 0.0, "r²SCAN+rVV10": 0.07, "optB88-vdW": -0.02, "RPBE": -0.1, "range": "0.17 eV, of values near zero (0.09 eV without RPBE)", "signs": "differ, but only by RPBE's"}, "rates": {"about": "By transition-state theory, at kT/h over the highest in free energy of the top and the two sides, with no tunnelling, diffusion or count of equivalent paths. Where two fragments meet, a constant is per site, and is to be multiplied by both coverages. The adsorbate's atoms vibrate harmonically on a rigid slab, with imaginary modes and those under 50 cm⁻¹ raised to that, which understates the entropy of what is loosely bound.", "°C": [200, 300, 400], "forward": {"rev-vdW-DF2_zero_point_change_to_the_top_eV": -0.01, "rev-vdW-DF2_prefactor_over_the_top_at_300_°C_per_s": "5.4e+12", "log10_rate_constant_per_s": {"rev-vdW-DF2": [11.3, 11.5, 11.7], "r²SCAN+rVV10": [11.3, 11.6, 11.8], "optB88-vdW": [11.4, 11.6, 11.8], "RPBE": [11.4, 11.6, 11.8], "range": [0.1, 0.1, 0.1], "range_without_RPBE": [0.1, 0.1, 0.1]}}, "backward": {"rev-vdW-DF2_zero_point_change_to_the_top_eV": 0.01, "rev-vdW-DF2_prefactor_over_the_top_at_300_°C_per_s": "5.9e+11", "log10_rate_constant_per_s": {"rev-vdW-DF2": [10.2, 10.4, 10.6], "r²SCAN+rVV10": [11.0, 11.1, 11.2], "optB88-vdW": [10.1, 10.4, 10.6], "RPBE": [9.3, 9.7, 10.0], "range": [1.7, 1.4, 1.2], "range_without_RPBE": [0.9, 0.7, 0.6]}}}, "in_rev-vdW-DF2": {"apart": {"MoONCl2*": "Mo to 4 Mo; Cl to 1 Mo (×2); N to 1 Mo; O to 1 Mo", "MoONCl*": "Mo to 4 Mo; N to 2 Mo; O to 1 Mo", "Cl*": "Cl to 2 Mo"}, "along_the_path": {"before": {"eV_against_the_top_on_the_structures_mesh": -0.16, "parting_Mo1–Cl3_Å": 2.63, "bonded": "Mo to 4 Mo; Cl to 1 Mo (×2); N to 1 Mo; O to 1 Mo"}, "top": {"eV_against_the_top_on_the_structures_mesh": 0.0, "parting_Mo1–Cl3_Å": 3.25, "bonded": "Mo to 4 Mo; Cl to 1 Mo (×2); N to 1 Mo; O to 1 Mo"}, "after": {"eV_against_the_top_on_the_structures_mesh": -0.08, "parting_Mo1–Cl3_Å": 3.83, "bonded": "Mo to 4 Mo; Cl to 1 Mo; Cl to 2 Mo; N to 1 Mo; O to 1 Mo"}}, "at_the_top": {"bonds_to_the_slab_Å": {"Mo1–Mo(s)": [2.73, 2.75, 2.88, 3.12], "Cl2–Mo(s)": [2.5], "Cl3–Mo(s)": [2.46], "N4–Mo(s)": [2.0], "O5–Mo(s)": [1.93]}, "own_bonds_Å": {"Mo1–Cl2": 2.46, "Mo1–N4": 1.75, "Mo1–O5": 1.91}, "bader_charge_e": -1.74, "bader_charges_e": {"Mo1": 1.37, "Cl2": -0.58, "Cl3": -0.61, "N4": -0.95, "O5": -0.97}, "work_function_eV": {"clean": 4.15, "with_it": 4.76}, "d_band_centre_of_the_bonded_atoms_when_clean_eV": -0.3, "largest_move_of_a_slab_atom_Å": 0.24, "wavenumbers_cm-1": "75i 94 102 109 126 192 203 244 248 296 347 421 492 640 824", "structure_Å": "Mo1 0.00 0.00 1.76; Cl2 -1.37 1.97 2.29; Cl3 2.47 2.11 1.92; N4 -1.29 -1.18 1.77; O5 1.54 -1.13 1.79; Mo(s) 1.60 1.67 -0.34; Mo(s) -1.41 -1.27 -0.22; Mo(s) -1.34 1.65 -0.19; Mo(s) 1.51 -1.27 -0.13"}}, "run_times": ["a search for a fragment's poses with the learned potential PET-MAD (113 atoms): 1,228 s on 16 vCPUs (AMD EPYC).", "a search for a step's saddles with the learned potential PET-MAD (113 atoms): 1,317 s on 16 vCPUs (Intel Xeon).", "rev-vdW-DF2 search for a saddle and its ends in our DFT code, with the learned potential PET-MAD choosing the steps (113 atoms): 1,491 s on 16 vCPUs (Intel Xeon).", "rev-vdW-DF2 relaxation of a slab in our DFT code (108 atoms): 56 s on 16 vCPUs (AMD EPYC).", "rev-vdW-DF2 single point on a slab in our DFT code, with a search for lower electronic states, 3 runs (108 to 113 atoms): 35 to 652 s each on 16 vCPUs (AMD EPYC, Intel Xeon).", "r²SCAN+rVV10 single point on a slab in our DFT code, with a search for lower electronic states, 2 runs (108 to 113 atoms): 201 to 332 s each on 16 vCPUs (AMD EPYC, Intel Xeon).", "optB88-vdW single point on a slab in our DFT code, with a search for lower electronic states, 2 runs (108 to 113 atoms): 155 to 247 s each on 16 vCPUs (Intel Xeon).", "RPBE single point on a slab in our DFT code, with a search for lower electronic states, 2 runs (108 to 113 atoms): 66 to 180 s each on 16 vCPUs (Intel Xeon).", "searches for saddles and their ends with a learned potential, and not DFT (113 atoms): 15 s on one shared H100.", "rev-vdW-DF2 force constants of an adsorbate by finite differences in our DFT code (113 atoms): 1,139 s on 16 vCPUs (Intel Xeon)."]}